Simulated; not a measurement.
{"material": "amorphous Sb₁₅Ge₁₃Te₄₈Se₂₄", "nominal_atomic_percent": {"Ge": 13.0, "Sb": 15.0, "Se": 24.0, "Te": 48.0}, "how_its_cells_were_made": "A learned potential (a NEP) cooled 6 melts of about 100 atoms (starting temperature 1200 K) at 0.7 K/ps, under 0.3 GPa, and another, PET-MAD, annealed them. VASP, in r²SCAN+rVV10 without spin, then relaxed each glass's atoms and volume at 0 K. The melts were cooled under a load, which was chosen to bring six trial glasses near their measured densities. So fast a quench leaves more disorder than a real glass has, and the composition may really crystallise or unmix.", "cell": "Number 3 of 6. One cell's values scatter about the glass's.", "atoms_in_the_cell": {"Ge": 13, "Sb": 14, "Se": 24, "Te": 47}, "structure": {"method": "A learned potential's quench, last relaxed in r²SCAN+rVV10 by our DFT code.", "cubic_cell_side_angstrom": 14.954, "positions_angstrom": {"Ge": [[1.46, 10.16, 1.38], [6.38, 2.24, 9.5], [13.98, 8.42, 2.66], [10.47, 4.65, 14.77], [1.41, 5.44, 4.56], [6.49, 5.87, 10.44], [12.19, 10.31, 5.41], [9.28, 0.18, 9.03], [3.08, 4.54, 0.38], [7.22, 11.64, 11.78], [12.87, 6.36, 5.9], [6.35, 12.45, 4.22], [4.14, 11.3, 7.12]], "Sb": [[12.39, 5.17, 11.52], [9.25, 5.67, 3.28], [11.38, 12.78, 11.11], [8.82, 13.73, 14.67], [4.13, 14.42, 2.18], [9.25, 2.01, 2.3], [6.66, 8.79, 8.25], [7.71, 3.4, 13.14], [0.06, 2.55, 9.96], [5.84, 0.21, 6.84], [12.72, 13.52, 6.7], [1.05, 13.11, 8.59], [2.23, 7.54, 13.9], [5.13, 14.87, 13.27]], "Se": [[11.83, 6.35, 13.81], [4.35, 5.9, 13.84], [14.92, 14.95, 7.06], [5.69, 14.92, 9.5], [6.34, 12.26, 6.68], [8.1, 3.52, 4.12], [13.54, 12.05, 4.62], [3.47, 9.15, 0.59], [9.02, 12.83, 9.98], [8.67, 2.21, 10.13], [0.99, 9.32, 3.63], [7.64, 14.9, 12.69], [8.51, 5.32, 11.54], [6.38, 2.94, 7.21], [11.05, 14.1, 13.32], [7.07, 6.22, 8.14], [4.25, 11.84, 3.43], [13.69, 11.82, 8.42], [1.15, 5.92, 0.68], [10.25, 2.76, 13.37], [5.55, 7.95, 11.09], [8.42, 11.31, 13.89], [8.51, 0.06, 6.78], [2.37, 12.64, 6.35]], "Te": [[13.85, 2.35, 4.67], [10.59, 0.21, 4.03], [8.48, 9.12, 5.94], [4.95, 3.79, 11.02], [1.47, 4.69, 11.04], [2.56, 2.02, 7.13], [8.13, 9.06, 11.33], [10.24, 11.21, 6.87], [2.48, 1.12, 9.85], [6.54, 0.05, 3.64], [6.91, 7.36, 3.93], [8.47, 11.34, 3.1], [7.3, 9.22, 1.88], [14.35, 9.07, 0.13], [11.46, 9.04, 3.25], [14.58, 6.76, 10.82], [2.53, 11.7, 13.07], [2.21, 2.28, 14.47], [13.81, 8.65, 6.72], [8.01, 5.34, 0.39], [3.97, 4.37, 7.22], [13.93, 5.83, 3.45], [14.57, 3.44, 14.06], [3.51, 6.61, 3.6], [5.31, 1.78, 0.42], [13.74, 1.49, 12.36], [12.03, 14.52, 1.77], [10.91, 10.09, 12.04], [13.74, 4.35, 7.35], [14.29, 13.18, 14.67], [1.65, 2.88, 3.98], [1.03, 12.76, 1.81], [4.3, 8.8, 6.5], [1.41, 5.99, 7.1], [12.24, 9.09, 9.73], [11.79, 0.65, 9.0], [4.18, 11.32, 9.74], [0.6, 10.41, 11.56], [14.41, 0.92, 2.29], [11.51, 3.69, 2.02], [4.48, 4.25, 2.6], [5.19, 12.76, 0.21], [1.1, 14.13, 12.68], [11.02, 3.22, 7.09], [2.21, 9.37, 9.49], [10.3, 5.84, 6.08], [10.85, 6.75, 9.71]]}}, "density": {"method": "The volume that VASP's r²SCAN+rVV10 gave after the learned potential's quench.", "known_error": "It was about 4% under the measured density in 32 chalcogenide glasses and films.", "g_per_cm3": 5.23}, "thermal_conductivity": {"method": "Calculated by the harmonic theory of Allen and Feldman, in r²SCAN+rVV10 without spin, by our plane-wave PAW DFT code. That relaxed the cell's atoms again at its volume, to 0.003 eV/Å, and found its force constants by perturbation theory, at 300 eV and Γ. They were interpolated to 4×4×4 wavevectors, with the long-ranged forces of the Born charges. A mode's diffusivity sums its couplings to the others by the heat flux, and we gave that sum's delta function a Gaussian's standard deviation of 0.3 meV, which is four spacings of the lower half of the modes. The modes have Bose–Einstein statistics, and the structure is frozen at every temperature. Anharmonicity, the long free paths of sound waves, any electrons' heat and a film's interfaces are left out.", "known_error": "It usually reads low, and it failed its check on changes. For about 35 chalcogenide glasses and films at room temperature, it gave a median of about 0.75 of the measured value, and 0.6 to 1.15 for eight in ten. Most bulk selenides read about 0.7, as did Ge₂Sb₂Te₅, the best-measured film, while one laboratory's films and two Te-rich glasses mostly read high. It followed the changes among bulk Ge–Ga–Se glasses, but among like tellurides it did worse than assuming none. Other temperatures are unchecked, and many such glasses soften or crystallise below 600 K.", "at_300_k_w_per_m_k": 0.125, "along_x_y_and_z_at_300_k_w_per_m_k": [0.119, 0.14, 0.115], "by_temperature_w_per_m_k": {"100 K": 0.117, "150 K": 0.122, "200 K": 0.123, "250 K": 0.124, "300 K": 0.125, "400 K": 0.125, "500 K": 0.125, "600 K": 0.125}}, "dielectric_response": {"method": "Perturbation theory in r²SCAN+rVV10 by our DFT code, on one shifted k-point, with the ions' part from the harmonic modes at Γ. One soft mode can dominate that part in a cell.", "known_error": "These weren't checked against measurements, and defect levels in a quenched cell's gap can inflate them. In 99 chalcogenide cells the electronic constant was a median 6% above that of a method in VASP, and the static one 9%. In this cell, the program warned that the k-points may be too few for this response.", "electronic_dielectric_constant": 12.8, "static_dielectric_constant": 26.0, "mean_born_charges_e": {"Ge": 2.37, "Sb": 2.98, "Se": -1.95, "Te": -0.55}}, "run_times": ["r²SCAN+rVV10 relaxation, perturbation theory with a field and Allen–Feldman sums in our DFT code (98 atoms): 3,638 s on 16 vCPUs (Intel Xeon)."]}